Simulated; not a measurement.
{"formula": "MgBeSi2P4", "space_group": "I-4", "property": "point defect", "of": {"defect": "Al on Be's site"}, "method": {"name": "HSE06 supercell at one k-point, with the atoms held where r²SCAN left them after a search in PBEsol, and corrected for its size", "program": "VASP 6.6.1, with our DFT code for the band gap and the permittivities, and pydefect 0.10.1 for the correction", "known_error": "Twenty donors' levels were 0.13 eV from measured ones on average, but the eight deeper than 0.1 eV were 0.3 off and the worst 1.2."}, "notes": ["Charges from +1 to −1 were calculated, in a supercell of 48 atoms whose images lie 10.0 Å apart. There, at one mean-value k-point, away from Γ, VASP relaxed seven defect structures with PBEsol, and then, with r²SCAN, the best at each charge that the defect held. A relaxation stops, often at its first step in the second functional, once it is predicted to gain under 4 meV more in the first or 8 meV in the second, and that gain is counted. One that runs out of steps may have up to 50 meV left. The size correction (after Kumagai and Oba) uses a static permittivity of 10.1 to 10.4 by axis.", "Only the nearest neighbours are listed, so longer bonds may be left out.", "A shallow level's depth isn't the hybrid's own, since the model takes its mass and permittivity from the study in r²SCAN.", "The remaining notes are on the crystal's structure and ground state.", "The gap in r²SCAN is typically 20 to 30% too narrow, by our tests."], "caution": "Some of these results are doubtful; see the notes after them.", "values": {"host_band_gap_eV": 1.98, "stable_charges": [1, 0], "transition_levels": [{"charges": "+1/0", "above_valence_band_eV": 1.93, "below_conduction_band_eV": 0.05, "kind": "shallow donor"}]}, "structure": {"cell": {"a": 5.368, "c": 10.417}, "sites": [["Mg", "2a", 0, 0, 0], ["Be", "2c", 0, 0.5, 0.25], ["Si", "2b", 0, 0, 0.5], ["Si", "2d", 0, 0.5, 0.75], ["P", "8g", 0.2288, 0.2354, 0.3657]], "relaxed_in": "r²SCAN", "starting_structure": "a calculated one from the Open Quantum Materials Database"}, "ground_state": {"method": "r²SCAN", "program": "our DFT code", "energy_above_hull_meV_per_atom": 54, "magnetic_order": "none"}, "notes_on_the_results": {"notes": ["VASP then ran HSE06 on two of the defect's structures and on the perfect cell, with the atoms held. Those are the states that were stable in r²SCAN or might become so, and the hybrid hasn't tested any other charge. The valence-band top is the perfect cell's highest level, moved by r²SCAN's step from its k-point to the true top, and the gap of 2.0 eV is HSE06's by our DFT code.", "As the Fermi level rises through the gap, the defect's charge goes from +1 to 0. (+1/0) is shallow: no deeper state of its electron was found, and a hydrogen-like model with a calculated band mass of 0.39 free-electron masses binds it by roughly 0.051 eV. No negative state was found to be stable in the gap.", "Counting from the valence-band top, the study from r²SCAN's energies, in the same gap, has (+1/0) shallow, about 0.051 eV from the conduction-band bottom by a hydrogen-like model.", "At a charge of +1, it has 4 P at 2.37 Å, where Be had 4 P at 2.23 Å.", "In HSE06 some of the charge is in a band at a charge of 0, so that state is left out.", "At a charge of −1 the extra electrons spread widely from each of the search's usual starting structures that settled in PBEsol, whose conduction band lies too low. So two distorted starting structures were relaxed again at a k-point where that band lies 0.21 eV higher. None gave a settled structure with those electrons localised in the gap. A DX centre isn't ruled out.", "These further numbers aren't settled. A state at a charge of 0 isn't counted, since some of the charge is in a band. If it is counted, then by HSE06's own states, at +1 and 0, (+1/0) lies 0.16 eV inside the conduction band. The energy of so spread an electron depends on the cell. At its one k-point, the perfect crystal's lowest empty level lies 0.60 eV above the conduction-band bottom, and the electron gains up to 0.15 eV by exchange with itself."]}, "run_times": {"this_property": ["Our DFT code, r²SCAN single point (8 atoms, 75 k-points): 4 s on 4 vCPUs (Intel Xeon 6975P-C).", "Our DFT code, HSE06 single point with band energies (8 atoms, 75 k-points, bands at 4 k-points): 44 s on 16 vCPUs (Intel Xeon).", "Our DFT code, r²SCAN single point with band energies (8 atoms, 128 k-points, bands at 4 k-points): 4 s on 4 vCPUs (AMD EPYC 9R45).", "Our DFT code, r²SCAN DFPT Γ-point phonons, permittivity and Born charges with their ground state (8 atoms, 5×5×5 k-mesh, further k-points of its own for the field's response): 52 s on 4 vCPUs (Intel Xeon 6975P-C).", "pydefect, finite-size charge corrections, 7 runs: 2 to 3 s each on 4 vCPUs, summing to 16 s.", "Its runs, timed or not, include those on the perfect crystal, and the semilocal search for the defect's structures."]}}